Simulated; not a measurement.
{"formula": "MnSnSe4", "space_group": "P2/m", "property": "one free layer's structure and bands, and the energy to peel it off the crystal", "method": {"name": "r²SCAN+rVV10", "program": "dft", "known_error": "Layers with moments or a Hubbard U are all but untested against measurement, and in our tests of r²SCAN+rVV10 on others its exfoliation energies lay within the wide scatter of measurements for three crystals and 35% under the one measurement for a fourth, and of gapless layers only graphene has been compared, whose work function it put 0.3 eV too low."}, "notes": ["The layer's values leave out spin–orbit coupling.", "The free layer keeps the order of spins that it has within the crystal, though the crystal as a whole is antiferromagnetic, and no other was tried.", "r²SCAN can give a metal moments that the real one lacks, so the layer's may be false, and so may the bands that it has with them.", "The shortest contact between the crystal's layers is Se–Se.", "The layer was relaxed with about 14 Å of vacuum between its images, keeping its symmetry, and wasn't tested for distortions or unstable vibrations. Its cell is converged to about 0.3% by its stress, with any steps made between relaxations in fixed cells.", "The space group and the ground state are the bulk crystal's, as are the sizes of the errors in the later notes, though their warnings about the method hold for the layer too.", "The remaining notes are on the crystal's structure and ground state.", "Without a U, r²SCAN+rVV10 can turn an insulating sulfide or selenide with moments into a metal, as r²SCAN did GaV₄S₈ in our tests, though most such metals had no gap in HSE06 either.", "r²SCAN+rVV10 can give a metal moments that are too large, or that the real one lacks, and can choose the wrong order."], "caution": "Some of these results are doubtful; see the notes after them.", "structure": {"free_layer": {"layer_group_in_its_standard_setting": "p2/m11", "cell": {"a": 3.692, "b": 6.411, "gamma": 90.0}, "columns": ["element", "x", "y", "height_Å", "moment_within_its_sphere_μB"], "atoms": [["Mn", 0.0, 0.0, 0.0, 3.29], ["Sn", 0.5, 0.5, 0.0, 0.02], ["Se", 0.0, 0.3127, -1.521, -0.04], ["Se", 0.5, 0.8545, -1.438, -0.14], ["Se", 0.5, 0.1455, 1.438, -0.14], ["Se", 0.0, 0.6873, 1.521, -0.04]], "relaxed_in": "r²SCAN+rVV10"}, "bulk_crystal": {"cell": {"a": 6.43, "b": 3.71, "c": 6.403, "beta": 108.77}, "sites": [["Mn", "1a", 0, 0, 0], ["Sn", "1e", 0.5, 0.5, 0], ["Se", "2m", 0.2333, 0, 0.7506], ["Se", "2n", 0.2207, 0.5, 0.2366]], "relaxed_in": "r²SCAN+rVV10", "starting_structure": "a calculated one from the Alexandria database"}}, "values": {"exfoliation_energy_meV_per_Å2": 17.9, "exfoliation_energy_meV_per_atom": 71, "exfoliation_energy_from_a_better_stacking_meV_per_Å2": 20.3, "layer_band_gap_eV": 0.0, "layer_band_overlap_eV": 0.09, "layer_work_function_eV": 5.86, "layer_magnetic_order": "ferromagnetic", "layer_net_moment_μB_per_formula_unit": 2.96, "layer_thickness_between_outermost_nuclei_Å": 3.04, "layer_strain_when_freed_percent": {"least": -0.5, "greatest": -0.3}, "layer_spacing_in_the_crystal_Å": 6.06, "shortest_contact_between_layers_Å": 3.62}, "ground_state": {"method": "r²SCAN+rVV10", "program": "dft", "energy_above_hull_meV_per_atom": 44, "magnetic_order": "antiferromagnetic"}, "notes_on_the_results": {"notes": ["By an estimate from runs of rigid layers, the crystal would gain 2.4 meV/Å² by sliding its layers to another stacking.", "The layer's bands overlap only slightly, and the method makes gaps too narrow, so the real layer may have one."]}, "run_times": {"this_property": ["r²SCAN+rVV10 single point, 12 runs (spin-polarised): from 17 s (6 atoms, 135 k-points, cell with vacuum) to 3.5 min (12 atoms, 810 k-points) on 16 vCPUs (AMD EPYC), summing to 23 min.", "r²SCAN+rVV10 relaxation in a fixed cell, 4 runs (6 atoms, 135 k-points, spin-polarised, cell with vacuum, 4 steps): 17 to 23 s each on 16 vCPUs (AMD EPYC), summing to 83 s.", "r²SCAN+rVV10 single point with band energies, 4 runs (6 atoms, 135 k-points, spin-polarised, cell with vacuum): from 17 s (bands at 33 k-points) to 24 s (bands at 161 k-points) on 16 vCPUs (AMD EPYC), summing to 78 s.", "Together these used 6.9 vCPU-hours."]}}